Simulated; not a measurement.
{"formula": "La2Pt3ZnAl4", "space_group": "P-4m2", "property": "optical response and colour of a metal", "method": {"name": "r²SCAN", "program": "dft", "known_error": "In our tests on 21 metals, its reflectance near 633 nm missed the measured one by 4 percentage points in the median, but by 19 to 28 in copper, TiN and AuAl₂, and in an earlier test by 38 in VN."}, "notes": ["The spectrum is that of independent particles, without local fields or spin–orbit coupling. The free electrons' damping isn't calculated, but taken as 0.1 eV. The transitions between bands are smeared by 0.1 eV, and their lifetimes, which would smooth peaks and dips, are left out.", "A reflectance is a flat surface's at normal incidence, and the colour is that of its mirror reflection in daylight. They and ε are means over polarisations. The film is free-standing and has that mean ε, and the sunlight is AM1.5G. The sphere is far smaller than the wavelength, and a value for a range is a mean over photon energy.", "r²SCAN misplaces the f levels of La, so the transitions from or to them are unreliable.", "The lowest plasmon is taken as the first energy at which ε₁ rises through zero with an ε₂ under 2, or under 5 if that zero is sharp. The strongest peak of energy loss can lie far higher. Over 8 eV ε₁ often grazes zero, so the plasmon can be many eV wide, and another zero could have counted. Its energy hasn't been tested against measurement."], "structure": {"cell": {"a": 4.343, "c": 10.415}, "sites": [["La", "2g", 0, 0.5, 0.2492], ["Pt", "1a", 0, 0, 0], ["Pt", "2g", 0, 0.5, 0.6285], ["Zn", "1b", 0.5, 0.5, 0], ["Al", "1c", 0.5, 0.5, 0.5], ["Al", "1d", 0, 0, 0.5], ["Al", "2g", 0, 0.5, 0.8695]], "relaxed_in": "r²SCAN", "starting_structure": "a calculated one from the Alexandria database"}, "values": {"unscreened_plasma_energy_of_free_electrons_eV": 4.22, "least_unscreened_plasma_energy_over_polarisations_eV": 2.79, "polarisation_of_plasmon_and_onset": "across c", "lowest_plasmon_eV": 14.13, "interband_onset_eV": null, "reflectance_percent": {"450 nm": 52, "550 nm": 56, "633 nm": 59, "650 nm": 61}, "permittivity_at_633_nm": {"ε1": -6.5, "ε2": 14}, "interband_ε2": {"0.5 eV": 76, "0.75 eV": 41, "1 eV": 26, "1.25 eV": 25, "1.5 eV": 26, "2 eV": 13, "3 eV": 6.9, "5 eV": 8.3}, "plasmonic_quality_−ε1/ε2_at_633_nm": 0.48, "colour_CIELAB": {"L*": 79, "a*": 2, "b*": 5, "C*": 5}, "sunlight_absorbed_by_an_opaque_piece_percent": 38, "daylight_through_a_10_nm_film_percent": 33, "width_of_hyperbolic_range_eV": 0.0, "absorption_of_a_small_sphere_in_water_um2_per_um3": {"400 to 700 nm": 25, "700 to 1350 nm": 5.3}, "mean_interband_ε2_from_800_to_2500_nm": 35}, "ground_state": {"method": "r²SCAN", "program": "dft", "energy_above_hull_meV_per_atom": 17, "magnetic_order": "none"}, "notes_on_the_results": {"notes": ["The free electrons' plasma energy is 4.22 eV (4.8 across c and 2.8 along c). The plasmon is given for light polarised across c, where the crystal conducts best. That polarisation's ε₁ first rises through zero at 3.27 eV, but with an ε₂ of 7.2 that is too damped to count as a plasmon. The lowest zero that is sharp, or has little loss, is the plasmon at 14.13 eV.", "Up to 8 eV, the mean ε₂ of the transitions between bands has a local peak of 9.2 at 4.7 eV. For light polarised across c, the ε₂ of the transitions between bands is already over 1 at 0.3 eV, the lowest energy that is looked at, so no onset is given. A clear window, in which it stays under 1 just above the plasmon, is looked for only where the plasmon lies under 5 eV.", "At 633 nm, depending on the polarisation, it reflects 56% across c and 65% along c, a contrast of 9 points.", "Between 0.5 and 5 eV, a small sphere of it in water absorbs with its most prominent peak at 3.03 eV, where its cross-section for each volume is 43 μm² per μm³ and ε is −2.3 + 6.8i for the polarisation that absorbs most. By 5 eV that cross-section has risen further, to 58. The sphere's plasmon needs ε₁ near −3.5 and a small ε₂.", "From 4.49 eV to 4.75 eV, ε₁ is negative for one polarisation and positive for another, and that is the widest of several such stretches. But to count as hyperbolic it has to be larger in size than ε₂ in both, and no such range is 0.05 eV wide. Within that stretch it comes nearest at 4.69 eV, where ε is 0.51 + 9.6i across c and −0.39 + 8.5i along c."]}, "run_times": {"this_property": ["r²SCAN single point with independent-particle optics (10 atoms, 294 k-points, 147-point k-mesh for the optics, 150 bands, k·p interpolation between the k-points): 81 s on 4 vCPUs (AMD EPYC)."]}}